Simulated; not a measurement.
{"formula": "Ag2Ga2Se3S", "space_group": "C2", "property": "point defect", "of": {"defect": "Se on S's site"}, "method": {"name": "r²SCAN supercell at one k-point, searched from several starting structures in PBEsol, corrected for its size, and set against HSE06's band edges", "program": "VASP 6.6.1, with our DFT code for the band edges and the permittivity, and pydefect 0.10.1 for the correction", "known_error": "This sort of defect wasn't checked systematically, but donors' levels deeper than 0.1 eV were 0.4 eV from measured ones on average, and anion vacancies' 0.6 eV; formation energies were 0.5 eV off for Schottky and Frenkel pairs, nearly all in halides, and a like calculation of neutral oxygen vacancies was 0.8 eV off."}, "notes": ["Charges from +2 to −2 were calculated, in a supercell of 48 atoms whose images lie 10.9 Å apart. There, at one mean-value k-point, away from Γ, VASP relaxed 13 defect structures with PBEsol, and then, with r²SCAN, the best at each charge that the defect held. A relaxation stops, often at its first step in the second functional, once it is predicted to gain under 4 meV more in the first or 8 meV in the second, and that gain is counted. One that runs out of steps may have up to 50 meV left. The size correction (after Kumagai and Oba) uses a static permittivity of 10.1 to 10.4 by axis.", "An electron that might trap itself beside it wasn't sought. Only the nearest neighbours are listed, so longer bonds may be left out.", "The remaining notes are on the crystal's structure and ground state.", "r²SCAN puts Cu's and Ag's filled d levels too high, so such a compound's gap is typically 0.6 to 1.1 eV too narrow, and can close."], "values": {"host_band_gap_eV": 1.64, "stable_charges": [0], "transition_levels": [], "formation_energy_with_fermi_level_at_valence_band_top_eV": {"0": -0.03}, "formation_energy_with_fermi_level_in_mid_gap_eV": -0.03, "growth_for_these_energies": {"favours_the_defect": "most", "chemical_potentials_from_elements_at_0_K_eV": {"Se": 0.0, "S": -0.18}, "in_equilibrium_with": ["solid AgGaSe₂ from the Materials Project"]}}, "structure": {"cell": {"a": 12.29, "b": 6.011, "c": 5.883, "beta": 118.43}, "sites": [["Ag", "4c", 0.1139, 0, 0.8276], ["Ga", "4c", 0.1246, 0.4961, 0.3764], ["Se", "2a", 0, 0.7206, 0], ["Se", "4c", 0.2429, 0.2359, 0.2699], ["S", "2b", 0, 0.3002, 0.5]], "relaxed_in": "r²SCAN", "starting_structure": "a calculated one from the Materials Project"}, "ground_state": {"method": "r²SCAN", "program": "our DFT code", "energy_above_hull_meV_per_atom": 2, "magnetic_order": "none"}, "notes_on_the_results": {"notes": ["Aligned by the mean electrostatic potential, HSE06's valence-band top lies 0.39 eV below r²SCAN's, and its conduction-band bottom 0.22 eV above r²SCAN's, whose gap is 1.04 eV with the supercell's settings. Unless it is said below, a deep level stays put while those edges move, so its depth changes by that edge's shift.", "The defect is neutral at every Fermi level, with no level in the gap.", "At a charge of 0, it has 2 Ga at 2.41 Å and 2 Ag at 2.62 Å, where S had 2 Ga at 2.31 Å and 2 Ag at 2.52 Å.", "These energies put the crystal 2 meV per atom above its competing phases of other formulas, which is within the functional's error, so it is taken as level with them, which narrows the chemical potentials' range or fixes them.", "When neutral it costs about nothing, so it mixes freely with the host."]}, "run_times": {"this_property": ["Our DFT code, r²SCAN single point (8 atoms, 60 k-points): 11 s on 4 vCPUs (AMD EPYC).", "Our DFT code, HSE06 single point with band energies (8 atoms, 75 k-points, bands at 1 k-point): 1.7 min on 16 vCPUs (AMD EPYC).", "Our DFT code, r²SCAN single point with band energies (8 atoms, 5×5×5 k-mesh, bands at 4 k-points): 20 s on 4 vCPUs (AMD EPYC).", "Our DFT code, r²SCAN DFPT Γ-point phonons, permittivity and Born charges with their ground state (8 atoms, 135 k-points, 594-point k-mesh for the density and further k-points of its own for the field's response): 5.2 min on 16 vCPUs (AMD EPYC).", "pydefect, finite-size charge corrections, 12 runs: 2 to 3 s each on 4 vCPUs (AMD EPYC), summing to 27 s.", "Its runs, timed or not, include those on the perfect crystal, and any on an element, but not those behind its hull of competing phases."]}}